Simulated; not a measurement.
{"formula": "Cu2P3O9", "space_group": "C2/m", "property": "magnetic ground state among collinear orders", "method": {"name": "r²SCAN+U (U = 3 eV on Cu)", "program": "dft", "known_error": "It can choose the wrong order, or give one to a crystal that really has none, and on three antiferromagnets of divalent Cu in our tests, r²SCAN with a U made the strongest coupling 1.3 to 1.9 times the measured one. Its competing phases and elements may have used any of our builds. Put on one zero, their energies agreed within 0.13 meV per atom in nine of ten, but about one magnetic run in fifty ended in another state."}, "notes": ["The moments are spins alone, and a site's is that within a sphere whose radius is about 0.4 of its atom's shortest bond.", "A label such as Cu2 counts that element's sites, in the structure's order.", "With a U, an order of the d orbitals can distort a crystal far more than it really does."], "caution": "Some of these results are doubtful; see the notes after them.", "values": {"magnetic_order": "ferromagnetic", "kind_of_order_is_decided_in_this_method": false, "net_moment_μB_per_formula_unit": 1.0, "magnetisation_T": 0.069, "site_moments_μB": {"Cu2": 0.43, "Cu1": 0.38, "O2": 0.04}, "spin_polarisation_at_fermi_level_percent": -100, "whole_band_gap_of_the_insulating_spin_eV": 4.28, "list_of_orders": [{"order": "parallel spins", "energy_meV_per_magnetic_atom": 0}, {"order": "spins opposed in none of the Cu1–Cu1 pairs at 3.17 Å, none of the Cu2–Cu2 pairs at 3.88 Å and half of the Cu1–Cu2 pairs at 4.77 Å", "energy_meV_per_magnetic_atom": 0.4}, {"order": "spins opposed in none of the Cu1–Cu1 pairs at 3.17 Å, none of the Cu2–Cu2 pairs at 3.88 Å and all of the Cu1–Cu2 pairs at 4.77 Å", "energy_meV_per_magnetic_atom": 0.8}, {"order": "spins opposed in all of the Cu1–Cu1 pairs at 3.17 Å, all of the Cu2–Cu2 pairs at 3.88 Å and half of the Cu1–Cu2 pairs at 4.77 Å", "energy_meV_per_magnetic_atom": 6.0}]}, "structure": {"cell": {"a": 6.552, "b": 10.905, "c": 9.536, "beta": 96.39}, "sites": [["Cu", "4g", 0, 0.1454, 0], ["Cu", "4h", 0, 0.155, 0.5], ["P", "4i", 0.2448, 0, 0.753], ["P", "8j", 0.1305, 0.3665, 0.7459], ["O", "4i", 0.1105, 0, 0.8689], ["O", "4i", 0.1379, 0, 0.6035], ["O", "4i", 0.3047, 0, 0.3039], ["O", "8j", 0.1037, 0.3868, 0.2271], ["O", "8j", 0.1448, 0.2835, 0.6241], ["O", "8j", 0.2408, 0.3331, 0.8858]], "relaxed_in": "r²SCAN+U (U = 3 eV on Cu)", "starting_structure": "a calculated one from the Alexandria database"}, "ground_state": {"method": "r²SCAN+U", "program": "dft", "energy_above_hull_meV_per_atom": 64}, "notes_on_the_results": {"notes": ["By their coarse meshes of k-points, the list's energies can be several meV off.", "The polarisation is averaged over about 0.1 eV, and is negative since it favours the minority spin.", "The crystal's relaxation moved far from the starting structure.", "The crystal's relaxation began in space group P6_3/mcm with 28 atoms in the primitive cell, and didn't keep that symmetry.", "The lowest calculated mixture of competing phases rests on the fitted energy of Cu, with which that metal's compounds are usually off by 0.1 eV for each of its atoms, and seldom by over 0.3. Alloys and other metal-rich compounds of Cu are left out in r²SCAN+U, and one of them might lower the mixture.", "The magnetic order is undecided, since the lowest states are too close to rank with confidence. One of them has opposed spins and no net moment, and the values are for another.", "This is the lowest state found from 26 collinear starts. The list's distances and energies, per Cu, are from rougher runs with fewer k-points, on the structure relaxed from parallel spins. With the full k-points, and relaxed only where that promised a gain, the best other state of short period (spins opposed in none of the Cu1–Cu1 pairs at 3.17 Å, none of Cu2–Cu2 at 3.88 Å and all of Cu1–Cu2 at 4.77 Å) lies 0.8 meV per Cu higher. An order that turns over less often, as with two layers up and two down, or unevenly, as with one spin in four, lies closer to parallel spins, at +0.4 meV per Cu with the full k-points, but isn't counted as the best other state. The list leaves out further states, from +5.9 up.", "The electrons with a U may settle in several states, and this is the lowest that a search found in this cell. The orbitals with a U have less symmetry than the starting structure, and the atoms were free to follow. A run that starts from free atoms' orbitals, with high parallel spins, ends instead in another metallic state. That lies 11 meV per atom above the lowest state that a search of the orbitals finds, with both on a starting guess that a learned potential had relaxed and DFT hadn't.", "The ground state's Fermi level lies about 0.2 eV above a gap of about 1.5 eV, with 2 electrons between them for every 28 atoms, and about 0.3 eV below a gap of about 2.2 eV, with 2 holes between them for every 28 atoms. It is a half-metal, with its gap in the majority spin.", "The crystal comes out as a metal with its U, which suits insulators: a U favours moments, and an order of charges or orbitals that would open a gap can be missed."]}}